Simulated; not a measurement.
{"formula": "MnSn2", "space_group": "P4/mbm", "property": "relaxed structure and ground state", "method": {"name": "vdW-DF2", "program": "VASP 6.6.1", "in_general": "The crystal is relaxed with density functional theory in VASP, a plane-wave PAW code, using vdW-DF2, a nonlocal van der Waals functional, with spin. DFT starts from a learned potential's guess (PET-MAD or PET-OMat) where that lies near the starting structure, and from the starting structure too where the guess goes far. A few collinear magnetic orders are tried wherever a moment survives, and the relaxation keeps the starting symmetry unless such an order lowers it. All this is at 0 K, for perfectly ordered crystals, without zero-point energy, spin–orbit coupling or a Hubbard U. VASP gives the energies, forces and stresses, and our own optimiser moves the atoms and the cell, with the stress corrected for the finite cutoff.", "caveats": ["This functional's exchange is a GGA's, which makes a magnetic insulator's gap far too narrow, or closes it. In our test rev-vdW-DF2 gave NiCl₂ 1.0 eV, where HSE06 gave 4.2."]}, "notes": ["This functional's exchange is a GGA's, which makes a magnetic insulator's gap far too narrow, or closes it. In our test rev-vdW-DF2 gave NiCl₂ 1.0 eV, where HSE06 gave 4.2."], "structure": {"cell": {"a": 7.023, "c": 5.794}, "sites": [["Mn", "4e", 0, 0, 0.2366], ["Sn", "4g", 0.1567, 0.6567, 0], ["Sn", "4h", 0.3058, 0.8058, 0.5]], "relaxed_in": "vdW-DF2", "starting_structure": "a measured one from the Crystallography Open Database", "before_relaxation": {"space_group": "I4/mcm", "cell": {"a": 6.644, "c": 5.421}, "sites": [["Mn", "4a", 0, 0, 0.25], ["Sn", "8h", 0.1614, 0.6614, 0]]}}, "values": {"volume_Å3_per_atom": 23.82, "density_g_per_cm3": 6.79, "formation_energy_eV_per_atom": 0.228, "band_gap_eV": 0.0, "magnetic_order": "antiferromagnetic", "net_spin_moment_μB_per_formula_unit": 0.0, "largest_atomic_spin_moment_μB": 3.22}, "measured": ["The calculation began from the structure of COD 2207460 (Dong and DiSalvo, Acta Crystallographica E, 2005, doi:10.1107/S1600536805038092)."], "notes_on_the_results": {"notes": ["Relaxed MnSn₂: space group P4/mbm, 12 atoms in the primitive cell, 23.82 Å³ per atom, 6.79 g/cm³", "The crystal began in space group I4/mcm with 6 atoms in the primitive cell, and lost some of that symmetry.", "Neighbours: Mn has 2 Mn at 2.74 and 3.05 Å and 8 Sn (4 at 2.97 and 4 at 2.98 Å). Sn1 has 4 Mn at 2.98 Å and 3 Sn (1 at 3.11 and 2 at 3.25 Å). Sn2 has 4 Mn at 2.97 Å and 6 Sn (2 at 3.25 and 4 at 3.60 Å).", "Formation energy: 0.228 eV per atom, from antiferromagnetic γ-Mn (space group I4/mmm, not its usual form) and grey Sn (space group Fd-3m).", "Magnetism: antiferromagnetic, with no net moment. Spins are parallel out to 2.74 Å, and opposed in all of the Mn–Mn pairs at 3.05 Å. The moments within atomic spheres, whose radii are about 0.4 of each atom's shortest bond and so grow with it, are Mn ±3.22 μB.", "This is the lowest state found from ten collinear starts. On the structure relaxed from parallel spins, rougher runs with fewer k-points give the states these energies in meV per Mn, by the share of Mn–Mn pairs that are opposed: this order (half at 2.83 Å and all at 4.95 Å), −21; none at 2.83 Å and half at 4.95 Å, −8.5; parallel, 0; half at 2.83 Å and half at 4.95 Å, +15.6; all at 2.83 Å and all at 4.95 Å, +19.2. With each relaxed and with the full k-points, this state lies 22 meV per Mn below parallel spins. The list leaves out further states, from +60 up.", "Band gap (vdW-DF2): none, so it is a metal. The density of states at the Fermi level, averaged over about 0.1 eV, is 0.64 per eV per atom."]}, "run_times": {"this_calculation": ["VASP, vdW-DF2 single point, 13 runs: from 30 s (6 atoms, 45 k-points, spin-polarised, light settings) to 9.2 min (12 atoms, 192 k-points, spin-polarised) on 16 vCPUs, summing to 38 min.", "VASP, vdW-DF2 single point, 4 runs (24 atoms, spin-polarised): from 7.1 min (64 k-points, light settings) to 16 min (96 k-points) on 32 vCPUs (AMD EPYC), summing to 39 min.", "The learned potential PET-OMat, finite-difference Hessian to precondition DFT's relaxation, 5 runs: from 8 s (12 atoms) to 13 s (6 atoms) on 4 vCPUs (AMD EPYC), summing to 51 s.", "VASP, vdW-DF2 relaxation, 4 runs (spin-polarised): from 5.3 min (6 atoms, 7×7×7 k-mesh, 3 steps) to 28 min (12 atoms, 192 k-points, 4 steps) on 16 vCPUs, summing to 72 min.", "VASP, vdW-DF2 relaxation (24 atoms, 36 k-points, spin-polarised, 7 steps): 51 min on 32 vCPUs (AMD EPYC).", "VASP, vdW-DF2 single point with band energies (24 atoms, 96 k-points, bands at 43 k-points, spin-polarised): 39 min on 32 vCPUs (AMD EPYC).", "Together these used 98 vCPU-hours."]}}